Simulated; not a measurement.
{"material": "amorphous Ge₃₇In₁₈Se₄₅", "family": "selector and phase-change alloys", "design": {"base": "Se", "second": "Ge", "second_percent": 37, "third": "In", "third_percent": 18, "fourth": null, "fourth_percent": 0}, "nominal_atomic_percent": {"Ge": 37.0, "In": 18.0, "Se": 45.0}, "method": "One cell of this glass, which learned potentials quenched from the melt and DFT then relaxed. One cell's values scatter about the glass's. The melts were cooled under a load, which was chosen to bring six trial glasses near their measured densities. So fast a quench leaves more disorder than a real glass has, and the composition may really crystallise or unmix. VASP then calculated the cells in r²SCAN+rVV10 at one k-point, without spin. A cell counts as relaxed if no force is over 0.15 eV/Å. A learned potential proposes how the ions follow a strain or a field, and directions in which it slides are pinned. That can leave one cell's modulus a fifth too high. The moduli are Voigt's averages, an upper bound. Neighbours are counted within 0.4 Å of the sum of their covalent radii but not across four-membered rings, and their means are over the atoms. The mean bond length averages each kind of bond's median. The formation energy is from the elements' crystals and molecules, whose runs had their own cutoff and k-meshes, with no correction. The electrons' responses are plain r²SCAN's. The spectrum is of independent electrons on a finer mesh, with the empty bands raised by HSE06's shift. Tauc's line is fitted where α is 100,000 to 400,000 per cm. The index is at 1550 nm, from that spectrum alone. The index leaves out the defects' absorption, below the Tauc gap or under 0.25 eV in r²SCAN. A nearly gapless cell's index can be a fifth from the others'.", "check_against_measurements": {"summary": "Against measurements on chalcogenide films and glasses, this method's mean error, and its root-mean-square error in a change, were: density 3% low and 4% (32 cases, and 1 with no value); Young's modulus 14% low and 20% (32 cases); index 7% high and 11% (18 cases); dielectric constant κ 4% high and 24% (8 cases, and 2 with no value); Tauc gap 22% low and 29% (27 cases). Over amorphous materials of all sorts, they were 1% high and 2% for 50 bond lengths, and 1% high and 13% for 53 coordination numbers. Between like materials the Tauc gap did no better than predicting no change. There were too few cases to judge dielectric constant κ. No formation energy or thermal conductivity was compared.", "properties": {"density": {"bar": "met", "least_change_taken_as_resolved": "10%"}, "Young's modulus": {"bar": "missed, with an error in a change of 20%, against a bar of 13% and 44% for predicting no change", "least_change_taken_as_resolved": "22%"}, "refractive index": {"bar": "missed, with an error in a change of 11%, against a bar of 3.5% and 22% for predicting no change", "least_change_taken_as_resolved": "13%"}, "mean bond length": {"bar": "missed, with an error in a change of 2.7% among films, against a bar of 2% and 22% for predicting no change", "least_change_taken_as_resolved": "4%"}, "mean coordination number": {"bar": "missed, with an error in a change of 13% (15% among films), against a bar of 10% and 69% for predicting no change", "least_change_taken_as_resolved": "17%"}}, "failed": {"Tauc gap, between like materials": "an error in a change of 29%, against a bar of 9% and 24% for predicting no change"}}, "atoms_in_the_cell": {"Ge": 37, "In": 18, "Se": 45}, "density_g_per_cm3": 5.254, "youngs_modulus_gpa": 32.909, "mean_coordination": 3.24, "mean_bond_length_angstrom": 2.578, "formation_energy_ev_per_atom": -0.225, "bulk_modulus_gpa": 27.177, "shear_modulus_gpa": 12.675, "failures": [], "structure_from_the_learned_potential": {"cubic_cell_side_angstrom": 13.875, "positions_angstrom": {"Ge": [[5.885, 7.688, 9.49], [0.868, 11.075, 12.703], [6.535, 1.82, 12.09], [4.13, 5.03, 13.013], [7.138, 7.29, 4.995], [10.505, 1.896, 12.07], [7.697, 5.412, 6.518], [10.274, 2.159, 8.189], [10.713, 9.447, 9.937], [7.632, 9.288, 6.297], [2.324, 2.404, 8.066], [11.307, 5.798, 5.087], [8.174, 11.357, 5.113], [9.461, 8.507, 7.802], [12.84, 1.741, 4.469], [12.805, 7.55, 11.998], [4.379, 3.774, 1.343], [0.42, 8.359, 10.242], [0.896, 1.493, 2.834], [11.48, 6.109, 0.846], [8.555, 7.733, 3.05], [3.093, 12.405, 7.411], [2.405, 3.464, 2.956], [1.658, 12.934, 3.118], [13.182, 4.206, 4.697], [1.172, 4.981, 6.041], [5.852, 12.363, 4.628], [13.82, 6.675, 0.175], [13.281, 0.716, 10.223], [9.647, 3.719, 13.531], [9.664, 6.221, 12.842], [10.882, 7.034, 3.023], [9.546, 8.817, 13.84], [5.861, 9.687, 7.9], [8.053, 10.155, 2.922], [0.535, 1.25, 6.403], [13.839, 9.684, 0.753]], "In": [[1.94, 6.305, 9.57], [2.225, 0.968, 12.878], [0.893, 7.573, 3.609], [12.653, 12.218, 11.316], [13.853, 4.164, 13.116], [8.179, 13.845, 1.351], [8.055, 1.958, 4.474], [7.037, 6.982, 11.979], [6.714, 0.033, 8.073], [3.684, 10.993, 3.685], [5.083, 7.762, 1.843], [5.452, 10.551, 12.634], [9.007, 12.355, 11.708], [11.188, 12.4, 3.256], [3.901, 12.225, 10.33], [6.704, 4.146, 2.877], [4.738, 3.684, 8.986], [12.962, 9.766, 6.042]], "Se": [[4.442, 7.438, 13.152], [7.727, 2.673, 0.583], [6.877, 13.11, 12.992], [3.742, 10.114, 6.721], [9.497, 11.32, 1.398], [5.169, 1.077, 9.889], [2.325, 4.409, 11.516], [1.432, 7.338, 6.131], [12.435, 2.915, 10.968], [8.242, 9.676, 11.946], [12.425, 8.811, 3.298], [4.481, 1.676, 0.125], [7.508, 6.389, 1.393], [10.69, 11.411, 5.555], [3.133, 3.783, 5.267], [9.697, 4.216, 5.848], [13.472, 12.095, 1.977], [11.488, 7.343, 6.937], [2.687, 12.382, 13.573], [2.521, 9.024, 2.237], [5.918, 4.438, 11.46], [12.541, 0.569, 7.923], [8.101, 6.563, 8.672], [5.927, 10.276, 1.717], [4.952, 6.772, 4.262], [10.124, 0.893, 2.862], [1.164, 12.806, 5.685], [0.656, 4.273, 8.303], [8.915, 0.552, 6.775], [4.771, 0.011, 6.23], [0.173, 1.721, 0.444], [4.24, 6.34, 8.277], [6.15, 0.306, 3.063], [2.156, 9.621, 11.255], [13.079, 9.949, 8.964], [11.132, 6.259, 10.892], [10.502, 11.939, 9.634], [6.723, 11.516, 9.196], [6.435, 3.473, 6.915], [11.754, 9.618, 12.91], [0.489, 5.058, 2.718], [10.96, 13.623, 13.144], [8.978, 1.383, 10.314], [11.265, 3.767, 1.392], [1.799, 0.955, 10.178]]}}, "structure_relaxed_by_dft": {"cubic_cell_side_angstrom": 13.796, "positions_angstrom": {"Ge": [[5.704, 7.541, 9.577], [1.012, 11.122, 12.498], [6.52, 1.844, 12.26], [3.984, 4.985, 12.949], [7.075, 7.275, 5.076], [10.438, 1.923, 11.991], [7.614, 5.469, 6.738], [10.088, 2.099, 8.009], [10.717, 9.478, 9.815], [7.609, 9.346, 6.299], [2.377, 2.376, 7.781], [11.207, 5.753, 5.058], [8.199, 11.458, 5.089], [9.457, 8.51, 7.752], [12.793, 1.696, 4.161], [12.787, 7.524, 11.874], [4.506, 3.817, 1.289], [0.431, 8.347, 10.054], [0.997, 1.426, 2.615], [11.506, 6.032, 0.801], [8.415, 7.654, 3.019], [2.796, 12.239, 7.552], [2.441, 3.419, 2.753], [1.851, 12.796, 2.726], [13.106, 4.138, 4.607], [1.237, 4.946, 5.875], [5.758, 12.088, 4.705], [0.082, 6.674, 0.134], [13.147, 0.769, 9.977], [9.589, 3.641, 13.576], [9.609, 6.161, 12.896], [10.768, 6.963, 2.962], [9.683, 8.973, 0.031], [5.837, 9.509, 7.969], [7.883, 10.098, 2.954], [0.602, 1.152, 6.125], [0.089, 9.832, 0.729]], "In": [[1.845, 6.208, 9.346], [2.346, 1.194, 12.487], [0.729, 7.63, 3.487], [12.622, 12.179, 11.131], [13.749, 4.114, 13.032], [8.079, 13.721, 1.408], [7.762, 1.729, 4.531], [6.884, 7.131, 12.288], [6.561, 13.684, 8.163], [3.966, 10.131, 4.413], [4.923, 7.749, 1.799], [5.651, 10.23, 12.45], [8.996, 12.438, 11.522], [11.279, 12.218, 3.362], [3.805, 12.158, 10.192], [6.422, 4.319, 3.612], [4.669, 3.679, 9.146], [13.406, 9.948, 5.865]], "Se": [[3.713, 7.305, 13.293], [7.685, 2.653, 0.859], [6.825, 13.022, 12.886], [3.512, 9.897, 7.17], [9.492, 11.196, 1.469], [5.112, 1.048, 10.029], [2.304, 4.268, 11.332], [1.222, 7.362, 6.027], [12.298, 2.972, 10.817], [8.494, 9.777, 11.866], [12.191, 8.847, 3.264], [4.489, 1.65, 0.138], [7.209, 6.308, 1.453], [11.099, 11.352, 5.739], [3.217, 3.667, 5.039], [9.43, 4.255, 5.642], [13.365, 12.165, 1.675], [11.425, 7.298, 6.883], [3.007, 12.443, 12.945], [2.384, 9.296, 2.424], [5.914, 4.535, 11.507], [12.48, 0.565, 7.672], [8.071, 6.629, 8.902], [5.865, 10.21, 1.609], [4.735, 7.417, 4.452], [10.046, 0.727, 3.036], [1.277, 12.653, 5.296], [0.618, 4.153, 8.128], [8.752, 0.315, 6.829], [4.635, 13.586, 6.356], [0.235, 1.6, 0.2], [4.149, 6.2, 8.084], [5.878, 0.002, 3.024], [2.215, 9.571, 11.047], [13.088, 9.984, 8.751], [11.01, 6.305, 10.865], [10.463, 11.943, 9.402], [6.611, 11.316, 9.371], [6.551, 3.432, 7.247], [11.882, 9.701, 12.781], [0.544, 5.068, 2.656], [10.921, 13.571, 13.035], [8.935, 1.417, 10.212], [11.334, 3.663, 1.42], [1.729, 0.956, 9.862]]}}, "run_times": ["melt and quench on a learned NEP in LAMMPS, and an anneal on PET-MAD-S 1.6, 6 runs (100 atoms): 1,089 to 1,172 s each on 4 vCPUs (AMD EPYC).", "r²SCAN+rVV10 relaxation in VASP, 6 runs (100 atoms): 750 to 1,292 s each on 16 vCPUs (AMD EPYC, Intel Xeon).", "r²SCAN response to a field in VASP, 2 runs (100 atoms): 2,235 to 3,291 s each on 16 vCPUs (AMD EPYC).", "r²SCAN+rVV10 force constants in VASP, 2 runs (100 atoms): 507 to 877 s each on 16 vCPUs (AMD EPYC).", "r²SCAN+rVV10 elastic constants in VASP, 6 runs (100 atoms): 810 to 2,000 s each on 16 vCPUs (AMD EPYC, Intel Xeon).", "HSE06 levels in VASP, 4 runs (100 atoms): 125 to 706 s each on 16 vCPUs (AMD EPYC, Intel Xeon).", "r²SCAN optical spectrum in VASP, 4 runs (100 atoms): 316 to 595 s each on 16 vCPUs (AMD EPYC, Intel Xeon).", "r²SCAN response to a field in VASP, with no result, 2 runs: 86 to 139 s each on 16 vCPUs (AMD EPYC)."]}